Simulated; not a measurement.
{"formula": "BaNb2V2O11", "space_group": "R-3m", "property": "phonon spectrum", "method": {"name": "harmonic phonons by finite displacements in r²SCAN", "program": "Our DFT code for the forces and phonopy 4.13 for the interpolation, with our own scripts for the force constants and sums", "known_error": "In our tests of r²SCAN, 11 of 136 crystals with a measured structure had an imaginary mode, and in 7 crystals whose lowest mode was at 20i to 73i cm⁻¹, VASP's lay within 9 cm⁻¹ of it."}, "notes": ["The force constants are from frozen waves at 4 distinct wavevectors, on a superlattice that is at least 11 Å across.", "The LO–TO splitting is from Born charges and ε∞ found by perturbation theory in our DFT code with r²SCAN.", "The optical frequencies at Γ are without the shift of the longitudinal modes.", "The zone's boundary is listed only where a wave doubles the cell.", "The dispersion's lines are in the reciprocal axes of the conventional cell, and run from Γ up to the wave that doubles the primitive cell. A point with * is interpolated, which is least sure for the lowest branches, and can make a real mode imaginary. At ζ = 0 the longitudinal modes have their shift for that direction.", "A negative frequency is an imaginary one.", "Wavevectors q are in the reciprocal axes of the conventional cell.", "The remaining notes are on the crystal's structure and ground state.", "In our tests on thirteen oxides of pentavalent V, the gap in r²SCAN was from 13% narrower than the measured one to 30% wider, and more often wider."], "caution": "Some of these results are doubtful; see the notes after them.", "structure": {"cell": {"a": 5.556, "c": 28.258}, "sites": [["Ba", "3a", 0, 0, 0], ["Nb", "6c", 0, 0, 0.1306], ["V", "6c", 0, 0, 0.3982], ["O", "6c", 0, 0, 0.3402], ["O", "9d", 0.5, 0, 0.5], ["O", "18h", 0.1616, 0.8384, 0.0831]], "relaxed_in": "r²SCAN", "starting_structure": "a calculated one from the Materials Project"}, "values": {"has_imaginary_modes": true, "most_imaginary_frequency_cm-1": -40, "most_imaginary_at": "Γ", "highest_frequency_cm-1": 1026, "optical_frequencies_at_gamma_cm-1": [-40, -40, -31, 47, 47, 110, 124, 124, 127, 127, 130, 138, 172, 172, 186, 193, 193, 243, 258, 258, 311, 311, 326, 340, 340, 343, 373, 373, 397, 412, 412, 421, 421, 446, 536, 536, 711, 711, 719, 719, 812, 946, 956, 971, 1021], "highest_longitudinal_frequency_at_gamma_cm-1": 1026, "frequencies_at_zone_boundary_cm-1": {"q = (1/2, 0, 1/2)": [-38, 39, 50, 60, 65, 97, 118, 123, 123, 138, 144, 152, 172, 188, 197, 201, 203, 208, 224, 266, 267, 270, 273, 277, 279, 287, 305, 308, 332, 357, 380, 384, 394, 407, 412, 420, 423, 549, 672, 714, 722, 722, 862, 875, 946, 946, 1000, 1010], "q = (0, 0, 3/2)": [-32, 25, 25, 38, 38, 49, 49, 77, 110, 117, 117, 117, 126, 126, 138, 149, 149, 200, 207, 207, 258, 259, 259, 311, 311, 328, 340, 340, 374, 374, 384, 412, 412, 421, 421, 432, 440, 536, 536, 712, 712, 717, 717, 939, 948, 968, 986, 1026], "q = (0, 1/2, 1)": [20, 29, 37, 41, 96, 99, 116, 118, 122, 142, 150, 162, 167, 174, 181, 200, 208, 212, 224, 266, 268, 272, 275, 278, 280, 287, 303, 313, 332, 353, 383, 386, 398, 402, 409, 418, 429, 549, 666, 715, 721, 722, 859, 878, 946, 948, 996, 1015]}, "dispersion_cm-1": {"(ζ, 0, 0)": {"ζ = 0": [-40, -38, -31, 0, 0, 0, 47, 81, 110, 124, 127, 127, 130, 138, 172, 172, 186, 193, 193, 243, 243, 258, 311, 311, 326, 326, 340, 340, 343, 373, 373, 397, 412, 415, 421, 421, 446, 536, 626, 711, 719, 719, 812, 944, 946, 956, 971, 1021], "ζ = 3/4*": [-33, 41, 44, 44, 55, 85, 105, 113, 118, 121, 137, 159, 160, 169, 170, 178, 185, 202, 204, 225, 240, 250, 266, 295, 311, 322, 323, 333, 356, 357, 387, 397, 397, 408, 419, 425, 428, 543, 650, 717, 720, 724, 796, 911, 950, 952, 991, 1019], "ζ = 3/2": [20, 29, 37, 41, 96, 99, 116, 118, 122, 142, 150, 162, 167, 174, 181, 200, 208, 212, 224, 266, 268, 272, 275, 278, 280, 287, 303, 313, 332, 353, 383, 386, 398, 402, 409, 418, 429, 549, 666, 715, 721, 722, 859, 878, 946, 948, 996, 1015]}, "(ζ, ζ, 0)": {"ζ = 0": [-40, -38, -31, 0, 0, 0, 47, 81, 110, 124, 127, 127, 130, 138, 172, 172, 186, 193, 193, 243, 243, 258, 311, 311, 326, 326, 340, 340, 343, 373, 373, 397, 412, 415, 421, 421, 446, 536, 626, 711, 719, 719, 812, 944, 946, 956, 971, 1021], "ζ = 1/3*": [33, 42, 61, 93, 110, 116, 129, 136, 142, 155, 158, 167, 177, 180, 190, 199, 204, 213, 228, 232, 251, 253, 258, 274, 296, 298, 319, 324, 349, 352, 353, 353, 402, 403, 413, 416, 430, 541, 683, 686, 732, 733, 870, 873, 945, 947, 998, 1004], "ζ = 1/2": [20, 29, 37, 41, 96, 99, 116, 118, 122, 142, 150, 162, 167, 174, 181, 200, 208, 212, 224, 266, 268, 272, 275, 278, 280, 287, 303, 313, 332, 353, 383, 386, 398, 402, 409, 418, 429, 549, 666, 715, 721, 722, 859, 878, 946, 948, 996, 1015]}, "(0, 0, ζ)": {"ζ = 0": [-40, -40, -31, 0, 0, 0, 47, 47, 110, 124, 124, 127, 127, 138, 156, 172, 172, 186, 193, 193, 258, 258, 262, 311, 311, 326, 340, 340, 373, 373, 383, 412, 412, 421, 421, 425, 446, 536, 536, 711, 711, 719, 719, 939, 946, 971, 985, 1026], "ζ = 3/4*": [-32, -23, -23, 26, 26, 47, 48, 48, 110, 120, 120, 127, 127, 138, 139, 159, 159, 194, 202, 202, 259, 259, 260, 311, 311, 327, 340, 340, 373, 373, 383, 412, 412, 421, 421, 428, 444, 536, 536, 711, 711, 718, 718, 939, 947, 970, 985, 1026], "ζ = 3/2": [-32, 25, 25, 38, 38, 49, 49, 77, 110, 117, 117, 117, 126, 126, 138, 149, 149, 200, 207, 207, 258, 259, 259, 311, 311, 328, 340, 340, 374, 374, 384, 412, 412, 421, 421, 432, 440, 536, 536, 712, 712, 717, 717, 939, 948, 968, 986, 1026]}}, "density_of_states": {"bin_width_cm-1": 100, "percent_of_modes": [11, 23, 17, 17, 9, 2, 2, 6, 3, 7, 2], "percent_imaginary": 1.1}, "mean_frequency_cm-1": null, "zero_point_energy_meV_per_atom": null, "vibrational_entropy_J_per_K_mol_atoms": null, "isochoric_heat_capacity_J_per_K_mol_atoms": null}, "ground_state": {"method": "r²SCAN", "program": "our DFT code", "energy_above_hull_meV_per_atom": 0, "magnetic_order": "none"}, "notes_on_the_results": {"notes": ["There are imaginary modes at 3 of the 4 wavevectors that were calculated. The lowest calculated mode is 40i cm⁻¹ at Γ. It has 61% of its kinetic energy on O and 33% on Ba. O moves furthest. So the crystal would distort at 0 K, unless zero-point motion prevents it. Heat can make such a structure stable, which harmonic phonons can't show.", "The sums over the modes don't count as values, since they need every mode to be real. With every imaginary mode, which is 1.1% of all, taken as a real one of the same size, the sums over the zone give a mean frequency of 365 cm⁻¹, a zero-point energy of 67.9 meV per atom, and at 298 K an entropy of 22.9 and a heat capacity of 18.9 J/(K·mol of atoms). The lowest gap in the spectrum runs from 446 to 536 cm⁻¹."]}, "run_times": {"this_property": ["Our DFT code, r²SCAN single point (16 atoms, 128 k-points): 18 s on 4 vCPUs (AMD EPYC).", "Our DFT code, r²SCAN single point, 54 runs: from 11 s (16 atoms, 128 k-points) to 61 s (32 atoms, 64 k-points) on 16 vCPUs (AMD EPYC), summing to 25 min.", "Our DFT code, r²SCAN DFPT permittivity and Born charges with their ground state (16 atoms, 64 k-points, further k-points of its own for the field's response): 52 s on 4 vCPUs (Intel Xeon Platinum 8488C).", "phonopy, phonon spectrum and thermal properties from given force constants (16 atoms): 4 s on 4 vCPUs (AMD EPYC).", "phonopy, phonon density of states from given force constants (16 atoms): 3 s on 4 vCPUs (AMD EPYC).", "phonopy, phonon dispersion from given force constants (16 atoms): 2 s on 4 vCPUs (AMD EPYC).", "Together these used 6.8 vCPU-hours."]}}